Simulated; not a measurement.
{"formula": "Al4SiC4", "space_group": "P6_3mc", "property": "thermal expansion", "method": {"name": "the quasi-harmonic approximation to first order (Grüneisen's relation), by finite displacements in r²SCAN", "program": "The DFT code for the forces and stresses, with our own scripts for the phonons and their sums", "known_error": "In our test of r²SCAN on 31 insulators without moments, mostly simple and all bonded in three dimensions, the mean coefficient near 300 K was typically 9% from the measured one, and nine in ten were within 20%, while the seven whose axes were compared, all uniaxial, were typically 1 × 10⁻⁶/K off along an axis and 4 at worst, which a crystal that expands more may exceed."}, "notes": ["The phonons are frozen waves at 2 special wavevectors, in supercells of up to 72 atoms, with the crystal pulled and pushed by up to 0.8%.", "The modes and the stiffness are kept as at 0 K, so above 300 K a real crystal's coefficient usually rises further than these do.", "The full quasi-harmonic approximation, which lets the crystal soften as it swells and here, as a simplification, takes each frequency as a straight line in the strain, tends to overshoot in insulators.", "The listed modes are at the volume of 0 K, and their Grüneisen parameters are for pressure from all sides. A single mode's is less sure than a group's, above all at a low frequency.", "Left out are defects, melting and other changes of phase, and any anharmonicity beyond the modes' shift with strain.", "A mean coefficient is over the directions, and at one temperature unless a range is named. The bulk moduli are Reuss's bound. Those at 0 and 300 K are the static lattice's at those temperatures' volumes, so they have only the softening that comes from swelling. The modes are grouped by frequency, and their Grüneisen parameters are weighted by heat capacity. Those, the thermal pressures and any compliances are at the volume of 0 K with zero-point motion, and the mean coefficient is the thermal pressure over three times the modulus there.", "Wavevectors q are in the reciprocal axes of the conventional cell.", "The remaining notes are on the crystal's structure and ground state.", "The gap in r²SCAN is typically 20 to 30% too narrow, by our tests."], "caution": "Some of these results are doubtful; see the notes after them.", "values": {"mean_linear_expansion_at_300_K_1e-6_per_K": 4.7, "expansion_by_axis_at_300_K_1e-6_per_K": {"a": 3.8, "b": 3.8, "c": 6.6}, "thermal_pressure_by_axis_at_300_K_MPa_per_K": {"a": 2.2, "b": 2.2, "c": 3.0}, "compliances_at_0_K_per_TPa": {"S11 + S12": 2.11, "S13": -0.28, "S33": 2.62}, "mean_linear_expansion_by_temperature_1e-6_per_K": {"100 K": null, "200 K": 3.1, "300 K": 4.7, "400 K": 5.8, "500 K": 6.4, "700 K": 7.0, "1000 K": 7.4, "1300 K": 7.6}, "mean_linear_expansion_from_300_to_1000_K_1e-6_per_K": 6.7, "fully_quasi_harmonic_expansion_at_300_K_1e-6_per_K": 4.8, "mean_gruneisen_parameter_at_300_K": 1.05, "mean_frequency_by_third_of_the_modes_cm-1": {"lowest": 236, "middle": 475, "highest": 756}, "gruneisen_parameter_by_third_of_the_modes": {"lowest": 0.8, "middle": 1.2, "highest": 1.3}, "part_of_mean_expansion_by_third_of_the_modes_1e-6_per_K": {"lowest": 1.7, "middle": 1.9, "highest": 1.1}, "thermal_pressure_at_300_K_MPa_per_K": 2.5, "zero_point_swelling_percent_of_volume": 0.89, "volume_at_300_K_Å3_per_atom": 11.32, "density_at_300_K_g_per_cm3": 3.0, "static_bulk_modulus_GPa": 180, "bulk_modulus_at_0_K_GPa": 175, "bulk_modulus_at_300_K_GPa": 174, "heat_capacity_at_constant_pressure_at_300_K_J_per_K_mol_atoms": 16.1, "specific_heat_at_300_K_J_per_g_K": 0.786, "calculated_wavevectors": [{"at": "q = (0, 0, 1/4)", "percent_of_zone": 25.0, "modes_as_cm-1_and_gruneisen_parameter": [[24, 0.2], [24, 0.2], [44, 1.4], [70, 0.2], [70, 0.2], [116, 0.1], [116, 0.1], [130, 1.4], [146, -0.1], [146, -0.1], [198, 0.43], [198, 0.43], [210, 0.13], [210, 0.13], [211, 1.49], [274, 1.26], [274, 1.26], [278, 1.08], [278, 1.08], [281, 1.61], [290, 1.07], [290, 1.07], [292, 1.0], [292, 1.0], [337, 1.43], [357, 1.49], [409, 0.92], [426, 1.02], [467, 2.41], [467, 2.41], [467, 2.41], [467, 2.41], [536, 0.79], [546, 0.83], [601, 1.49], [601, 1.49], [601, 1.49], [601, 1.49], [641, 1.07], [642, 1.07], [776, 1.26], [776, 1.26], [776, 1.26], [776, 1.26], [796, 1.29], [796, 1.29], [796, 1.29], [796, 1.29], [826, 1.15], [826, 1.15], [870, 1.18], [870, 1.18], [905, 1.06], [905, 1.06]]}, {"at": "q = (1/2, 0, 1/4)", "percent_of_zone": 75.0, "modes_as_cm-1_and_gruneisen_parameter": [[192, 0.17], [197, -0.09], [205, 1.02], [215, 1.11], [234, 1.27], [243, 1.02], [253, 1.13], [258, 1.69], [266, 1.28], [269, 0.99], [282, 0.91], [288, 0.92], [304, 0.98], [315, 0.78], [324, 0.39], [325, 0.43], [348, 1.09], [362, 1.17], [370, 0.48], [370, 0.48], [391, 0.95], [397, 1.11], [454, 0.97], [456, 1.35], [468, 1.34], [475, 1.03], [493, 2.19], [493, 2.19], [509, 1.05], [512, 1.15], [548, 1.01], [554, 0.94], [563, 1.77], [563, 1.77], [588, 1.0], [593, 0.98], [641, 1.49], [649, 1.48], [664, 1.3], [670, 1.29], [712, 1.34], [713, 1.34], [727, 1.29], [728, 1.28], [764, 1.28], [765, 1.28], [779, 1.34], [779, 1.34], [799, 1.39], [799, 1.39], [814, 1.14], [815, 1.14], [834, 1.15], [834, 1.15]]}]}, "measured": ["The measured bulk modulus is 182 ± 10 GPa, with its pressure derivative fixed at 4, at room temperature, by x-ray diffraction under pressure, on a powder (Solozhenko and Kurakevych, Solid State Communications, 2005).", "Measured: bulk modulus 182 GPa (powder, 295 K, energy-dispersive synchrotron X-ray diffraction to 6 GPa).", "Measured: density 3.03 g/cm³ (hexagonal).", "Measured: linear thermal expansion coefficient 7.16 10⁻⁶/K (polycrystal, 295 to 1473 K).", "Measured: linear thermal expansion coefficient 6.2 10⁻⁶/K.", "Measured: volume 11.20 Å³/atom (298 K, diffraction)."], "structure": {"cell": {"a": 3.276, "c": 21.689}, "sites": [["Al", "2a", 0, 0, 0], ["Al", "2b", "1/3", "2/3", 0.0849], ["Al", "2b", "1/3", "2/3", 0.3035], ["Al", "2b", "1/3", "2/3", 0.8956], ["Si", "2a", 0, 0, 0.1858], ["C", "2a", 0, 0, 0.1], ["C", "2a", 0, 0, 0.3488], ["C", "2b", "1/3", "2/3", 0.2132], ["C", "2b", "1/3", "2/3", 0.9836]], "relaxed_in": "r²SCAN", "starting_structure": "a measured one from the Crystallography Open Database"}, "ground_state": {"method": "r²SCAN", "program": "dft", "energy_above_hull_meV_per_atom": 51, "magnetic_order": "none"}, "notes_on_the_results": {"notes": ["As a check, a set that samples the zone more coarsely (one special wavevector, in a supercell of 36 atoms) gives a mean coefficient of 4.8 × 10⁻⁶/K and a mean Grüneisen parameter of 1.08, both at 300 K. Along an axis the two sets' coefficients differ by up to 0.4 × 10⁻⁶/K. Both sets were chosen by the learned potentials PET-OMAD and PET-MAD, which give 5.1 and 5.1 × 10⁻⁶/K for the mean coefficient at 300 K, on structures that the potentials relaxed and DFT didn't.", "At 100 K these wavevectors give a mean coefficient of 0.9 × 10⁻⁶/K, which may be far off and isn't counted as a result, since they stand poorly for the lowest modes.", "In the coarser set of wavevectors, the Grüneisen parameters of the groups of modes differ by up to 0.10, and their mean frequencies by up to 15%.", "Modes with a negative Grüneisen parameter cancel under 1% of what the rest adds to the mean coefficient. In the coarser set that share is 0%.", "In DFT the crystal has no imaginary mode at the wavevectors that were calculated for these numbers, near the volume that zero-point motion gives it. It is stable throughout the zone in the learned potentials PET-OMAD, PET-MAD and PET-OMat, on structures that the potentials relaxed and DFT didn't.", "A separate calculation of its harmonic spectrum, by frozen waves, found no imaginary mode at its own wavevectors.", "The remaining notes are on the crystal's structure and ground state.", "Learned potentials relaxed some other structures of this formula and put them higher, and DFT didn't calculate them, so one may still be lower."]}, "run_times": {"this_property": ["The learned potential PET-OMAD, relaxation, and quasi-harmonic phonons in supercells (18-atom unit cell): 2.1 min on 4 vCPUs (AMD EPYC).", "The learned potential PET-MAD, relaxation, and quasi-harmonic phonons in supercells (18-atom unit cell): 4.2 min on 4 vCPUs (Intel Xeon).", "The learned potential PET-OMat, relaxation, and quasi-harmonic phonons in supercells (18-atom unit cell): 2.2 min on 4 vCPUs (AMD EPYC).", "r²SCAN single point, 22 runs (18 atoms, 200 k-points): from 8 s to 24 s on 4 vCPUs, summing to 5.7 min.", "r²SCAN single point, 4 runs (18 atoms, 200 k-points, 531 eV cutoff): 18 to 30 s each on 4 vCPUs (Intel Xeon), summing to 87 s.", "r²SCAN single point, 180 runs: from 7 s (36 atoms, 56 k-points, 531 eV cutoff) to 2.5 min (72 atoms, 100 k-points, 531 eV cutoff) on 16 vCPUs, summing to 1.9 h.", "Together these used 32 vCPU-hours."]}}